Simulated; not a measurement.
{"formula": "SrCaHf2O6", "space_group": "Imm2", "property": "Seebeck coefficient against doping and temperature", "of": {"carriers": "electrons"}, "method": {"name": "Boltzmann equation at a constant relaxation time, on HSE06's bands with spin–orbit coupling, as our own script fitted them to its levels and r²SCAN's", "program": "The DFT code and BoltzTraP2 26.3.1", "known_error": "In our only tests with gaps over 1 eV in r²SCAN, on three oxides and TiCoSb, whose gaps reach 2.2 eV, it fell short of all 14 measured coefficients, typically by a third."}, "notes": ["BoltzTraP2 interpolated the bands from 202 k-points that symmetry leaves distinct, and misses further points near the edges by about 1 meV.", "Each mass is that of one parabolic band with as many electrons and the same conductivity or Seebeck coefficient.", "The values without an axis are for grains of all orientations side by side.", "While one sign of carrier conducts, the coefficient depends on how the relaxation time changes with energy, and not on its length. The second set of values has scattering in proportion to the density of states, which in doped crystals missed measurements by more, nearly always falling short, and sometimes had the wrong sign.", "Doping only moves the Fermi level in the static crystal's bands, which is crude at 10²¹ per cm³. Phonon drag and polarons are left out, and whether the crystal can be so doped or so heated isn't calculated.", "The remaining notes are on the crystal's structure and ground state.", "The gap in r²SCAN is typically 20 to 30% too narrow, by our tests."], "structure": {"cell": {"a": 5.761, "b": 8.043, "c": 5.729}, "sites": [["Sr", "2a", 0, 0, 0], ["Ca", "2b", 0, 0.5, 0.0335], ["Hf", "4d", 0, 0.2501, 0.5109], ["O", "2a", 0, 0, 0.4262], ["O", "2b", 0, 0.5, 0.618], ["O", "8e", 0.2414, 0.303, 0.2502]], "relaxed_in": "r²SCAN", "starting_structure": "a calculated one, made by putting other elements into a structure from the Materials Project or the Crystallography Open Database and relaxing it with the learned potential PET-OMat"}, "values": {"net_doping_per_cm3": [1e+18, 1e+19, 1e+20, 1e+21], "seebeck_coefficient_microvolt_per_K": {"300 K": [-452, -258, -96, -31], "600 K": [-545, -348, -166, -64], "900 K": [-605, -408, -220, -97]}, "seebeck_coefficient_with_scattering_by_density_of_states_microvolt_per_K": {"300 K": [-400, -210, -64, 5], "600 K": [-491, -295, -118, -2], "900 K": [-542, -345, -158, -17]}, "seebeck_coefficient_by_axis_microvolt_per_K": {"a": {"300 K": [-453, -259, -98, -28], "600 K": [-546, -350, -167, -59], "900 K": [-605, -408, -219, -90]}, "b": {"300 K": [-446, -252, -91, -45], "600 K": [-537, -341, -160, -87], "900 K": [-604, -407, -223, -132]}, "c": {"300 K": [-452, -258, -97, -30], "600 K": [-546, -349, -167, -62], "900 K": [-606, -408, -220, -93]}}, "conductivity_over_relaxation_time_1e18_per_ohm_m_s": {"300 K": [0.043, 0.43, 4.2, 34], "600 K": [0.042, 0.41, 4.0, 34], "900 K": [0.04, 0.4, 3.9, 33]}, "conductivity_over_relaxation_time_by_axis_1e18_per_ohm_m_s": {"a": {"300 K": [0.059, 0.59, 5.8, 48], "600 K": [0.057, 0.57, 5.6, 46], "900 K": [0.055, 0.55, 5.4, 45]}, "b": {"300 K": [0.018, 0.18, 1.6, 13], "600 K": [0.017, 0.16, 1.6, 13], "900 K": [0.015, 0.15, 1.5, 14]}, "c": {"300 K": [0.052, 0.52, 5.1, 42], "600 K": [0.051, 0.5, 4.9, 41], "900 K": [0.049, 0.48, 4.8, 40]}}, "fermi_level_above_the_conduction_band_bottom_eV": {"300 K": [-0.07, -0.01, 0.1, 0.42], "600 K": [-0.2, -0.08, 0.08, 0.4], "900 K": [-0.35, -0.17, 0.04, 0.38]}, "conductivity_mass_in_electron_masses": {"300 K": [0.65, 0.66, 0.68, 0.82], "600 K": [0.68, 0.68, 0.7, 0.84], "900 K": [0.71, 0.71, 0.72, 0.86]}, "seebeck_mass_in_electron_masses": {"300 K": [0.72, 0.72, 0.74, 1.0], "600 K": [0.75, 0.75, 0.77, 1.1], "900 K": [0.79, 0.8, 0.82, 1.2]}, "highest_power_factor_over_relaxation_time_1e10_W_per_m_K2_s": {"300 K": 4.0, "600 K": 14, "900 K": 31}, "doping_at_that_power_factor_per_cm3": {"300 K": 6e+19, "600 K": 1e+21, "900 K": 1e+21}, "seebeck_coefficient_at_that_power_factor_microvolt_per_K": {"300 K": -130, "600 K": -64, "900 K": -97}, "with_a_coefficient_of_at_least_100_microvolt_per_K": {"highest_power_factor_over_relaxation_time_1e10_W_per_m_K2_s": {"600 K": 12, "900 K": 30}, "doping_at_that_power_factor_per_cm3": {"600 K": 2e+20, "900 K": 9e+20}, "seebeck_coefficient_at_that_power_factor_microvolt_per_K": {"600 K": -118, "900 K": -100}}, "gap_of_these_bands_eV": 5.71}, "ground_state": {"method": "r²SCAN", "program": "dft", "energy_above_hull_meV_per_atom": 20, "magnetic_order": "none"}, "notes_on_the_results": {"notes": ["The bands are r²SCAN's, corrected by a fit to HSE06's own levels at 44 k-points. Near the edges the fit misses a point that is left out of it by about 5 meV, on average.", "The bands have a gap of 5.71 eV, against a gap of 4.65 eV in r²SCAN with spin–orbit coupling.", "Within 0.3 eV of their bottom, the conduction bands have minima at Γ (one valley).", "The highest power factor is sought among the dopings of 10¹⁷ to 10²¹ per cm³ that give the coefficient the carriers' own sign, and leave the Fermi level within 0.5 eV of the gap. At 600 and 900 K it is still rising at one of those limits. At 600 and 900 K its coefficient is under 100 μV/K in size, so the carriers' own conduction of heat would leave a poor thermoelectric."]}, "run_times": {"this_property": ["r²SCAN+SOC single point with band energies, 3 runs (10 atoms, 4×4×4 k-mesh): from 14 s (bands at 58 k-points) to 38 s (bands at 50 k-points) on 16 vCPUs, summing to 82 s.", "r²SCAN+SOC single point with band energies, 2 runs (10 atoms, 4×4×4 k-mesh): 16 s (bands at 9 k-points) and 33 s (bands at 8 k-points) on 4 vCPUs (Intel Xeon).", "Gaussian-process model of a hybrid's correction to the bands, 3 runs: 2 to 3 s each on 4 vCPUs (Intel Xeon), summing to 7 s.", "HSE06+SOC single point with band energies, 2 runs (10 atoms, 3×3×3 k-mesh, light settings): 65 s (bands at 20 k-points) and 65 s (bands at 16 k-points) on 16 vCPUs (AMD EPYC).", "BoltzTraP2, band interpolation and Boltzmann transport (10 atoms, 26 bands, 202 irreducible k-points): 11 s on 4 vCPUs (Intel Xeon).", "BoltzTraP2, band interpolation and search for valleys (10 atoms, 26 bands, 202 irreducible k-points): 4 s on 4 vCPUs (Intel Xeon).", "Together these used 61 vCPU-minutes."]}}